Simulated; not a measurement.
{"formula": "Bi2CuScS5", "space_group": "Cmc2_1", "property": "effective masses", "method": {"name": "r²SCAN without spin–orbit coupling or phonons, as the bare bands' conductivity masses, averaged over each edge's carriers at 300 K", "program": "The DFT code and BoltzTraP2 26.3.1", "known_error": "Without spin–orbit coupling, masses in compounds of Tl, Pb, Bi, Po or At can be far off, and in our tests on two lead chalcogenides were about four times the measured ones or more."}, "notes": ["A carrier's mass is the harmonic mean over directions.", "The distance to the next band is the least at one k-point, among the states within 0.1 eV of the edge.", "Spin–orbit coupling on its heavy atoms can change the masses markedly.", "Values are capped at 50 mₑ. A heavier mass is only rough, and the interpolation's noise can make it far too light.", "The remaining notes are on the crystal's structure and ground state.", "r²SCAN puts Cu's and Ag's filled d levels too high, so such a compound's gap is typically 0.6 to 1.1 eV too narrow, and can close.", "With spin–orbit coupling a gap in r²SCAN is usually too narrow, so it needn't be nearer the real one than the gap without."], "values": {"electron_mass_mₑ": 0.4, "electron_masses_by_direction_mₑ": {"along a": 0.26, "along b": 0.39, "along c": 0.84}, "electron_density_of_states_mass_mₑ": 0.42, "effective_density_of_conduction_states_at_300_K_per_cm3": 6.9e+18, "conduction_bottom_at": "Γ", "distance_to_the_next_conduction_band_eV": 0.22, "hole_mass_mₑ": 1.1, "hole_masses_by_direction_mₑ": {"along a": 0.47, "along c": 1.7, "along b": "over 50"}, "hole_density_of_states_mass_mₑ": 1.9, "effective_density_of_valence_states_at_300_K_per_cm3": 6.6e+19, "valence_top_at": "Γ", "distance_to_the_next_valence_band_eV": 0.11}, "structure": {"cell": {"a": 3.858, "b": 18.015, "c": 11.898}, "sites": [["Bi", "4a", 0, 0.092, 0], ["Bi", "4a", 0, 0.1474, 0.4049], ["Cu", "4a", 0, 0.4264, 0.1854], ["Sc", "4a", 0, 0.1989, 0.7363], ["S", "4a", 0, 0.0593, 0.7858], ["S", "4a", 0, 0.2911, 0.389], ["S", "4a", 0, 0.3099, 0.0961], ["S", "4a", 0, 0.3462, 0.7497], ["S", "4a", 0, 0.4934, 0.0234]], "relaxed_in": "r²SCAN", "starting_structure": "a calculated one from the Alexandria database"}, "ground_state": {"method": "r²SCAN", "program": "dft", "energy_above_hull_meV_per_atom": 21, "magnetic_order": "none"}, "notes_on_the_results": {"notes": ["Holes, whose edge lies at Γ: 0.47 mₑ along a, 1.68 along c and 56 along b, with a harmonic mean of 1.09. Their density-of-states mass, with all bands and valleys, is 1.91 mₑ. At the edge's own wavevector, the next band lies 0.23 eV lower. Among the states within 0.1 eV of the edge, that vertical distance falls to about 0.11 eV."]}, "run_times": {"this_property": ["r²SCAN single point with band energies, 6 runs (18 atoms, 24 k-points): from 14 s (bands at 34 k-points) to 58 s (bands at 320 k-points) on 16 vCPUs (AMD EPYC), summing to 4.1 min.", "BoltzTraP2, band interpolation and Boltzmann transport (18 atoms, 7 bands, 446 irreducible k-points): 12 s on 4 vCPUs (AMD EPYC).", "Together these used 67 vCPU-minutes."]}}